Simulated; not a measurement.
{"formula": "HgS", "space_group": "P3_221", "property": "point defect", "of": {"defect": "In on Hg's site"}, "method": {"name": "r²SCAN+rVV10 supercell at one k-point, searched from several starting structures in PBEsol, corrected for its size, and set against HSE06's band edges, with the energies of the states that are stable or nearly so from a larger supercell of 144 atoms", "program": "VASP 6.6.1, with our DFT code for the band edges and the permittivity, and pydefect 0.10.1 for the correction", "known_error": "Twenty donors' levels were 0.15 eV from measured ones on average, but the seven deeper than 0.1 eV were 0.4 off and the worst 1.4; formation energies were 0.5 eV off for Schottky and Frenkel pairs, nearly all in halides, and a like calculation of neutral oxygen vacancies was 0.8 eV off; those tests had no larger supercell."}, "notes": ["Charges from +1 to −1 were calculated, in a supercell of 54 atoms whose images lie 12.0 Å apart. There, at one mean-value k-point, away from Γ, VASP relaxed nine defect structures with PBEsol, and then, with r²SCAN+rVV10, the best at each charge that the defect held. A relaxation stops, often at its first step in the second functional, once it is predicted to gain under 4 meV more in the first or 8 meV in the second, and that gain is counted. One that runs out of steps may have up to 50 meV left. The size correction (after Kumagai and Oba) uses a static permittivity of 15 to 21 by axis.", "The remaining notes are on the crystal's structure and ground state.", "The gap in r²SCAN+rVV10 is typically 20 to 30% too narrow, by our tests."], "caution": "Some of these results are doubtful; see the notes after them.", "structure": {"cell": {"a": 4.161, "c": 9.534}, "sites": [["Hg", "3a", 0.2768, 0, "2/3"], ["S", "3b", 0.5076, 0, "1/6"]], "relaxed_in": "r²SCAN+rVV10", "starting_structure": "a measured one from the Crystallography Open Database"}, "values": {"host_band_gap_eV": 2.21, "stable_charges": [1, -1], "transition_levels": [{"charges": "+1/-1", "above_valence_band_eV": null, "below_conduction_band_eV": null}], "formation_energy_with_fermi_level_at_valence_band_top_eV": {"+1": -0.74, "-1": null}, "formation_energy_with_fermi_level_in_mid_gap_eV": 0.36, "growth_for_these_energies": {"favours_the_defect": "most", "chemical_potentials_from_elements_at_0_K_eV": {"In": -1.32, "Hg": 0.0}, "in_equilibrium_with": ["elemental Hg", "solid HgIn₂S₄ from the Materials Project"]}}, "ground_state": {"method": "r²SCAN+rVV10", "program": "our DFT code", "energy_above_hull_meV_per_atom": 0, "magnetic_order": "none"}, "notes_on_the_results": {"notes": ["Aligned by the mean electrostatic potential, HSE06's valence-band top lies 0.36 eV below r²SCAN+rVV10's, and its conduction-band bottom 0.20 eV above r²SCAN+rVV10's, whose gap is 1.65 eV with the supercell's settings. These values leave out spin–orbit coupling, which narrows the ground state's gap by 0.02 eV. Unless it is said below, a deep level stays put while those edges move, so its depth changes by that edge's shift.", "With r²SCAN+rVV10, VASP also relaxed the states that are stable or nearly so in a larger supercell, of 144 atoms whose images lie 15.7 Å apart, and corrected them likewise. That changed their energies by +0.07 eV at +1 and −0.12 eV at −1. The results include those changes, while the structures and any other state's energy are the first cell's. Counting from the valence-band top, the first cell alone gave (+1/−1) at 2.08 eV. Not all of that is settled.", "At a charge of +1, it has 4 S at 2.44 to 2.62 Å, where Hg had 2 S at 2.39 Å, and lies 0.3 Å off the site. At a charge of −1, it has 6 S at 2.76 to 3.13 Å, where Hg had 6 S at 2.39 to 3.28 Å.", "These numbers aren't settled, and are only for information. With the Fermi level at the valence-band top, the formation energy came out at 3.22 eV at a charge of −1. Counted from the valence-band top, the runs put the level (+1/−1) at 1.98 eV.", "With the Fermi level less than 0.74 eV above the valence-band top its energy is below zero, so it would form until it had pushed the Fermi level back.", "The energy at a charge of −1 and the levels beside it aren't settled, since they turn on whether one of its orbitals shifts with a band edge from r²SCAN to HSE06. Only the nearest neighbours are listed, so longer bonds may be left out."]}, "run_times": {"this_property": ["Our DFT code, r²SCAN single point, 2 runs (6 atoms): 6 s (72 k-points) and 11 s (300 k-points) on 4 vCPUs (AMD EPYC).", "Our DFT code, r²SCAN single point with band energies, 4 runs (6 atoms): from 6 s (72 k-points, bands at 12 k-points) to 11 s (72 k-points, bands at 69 k-points) on 4 vCPUs (AMD EPYC), summing to 30 s.", "Our DFT code, HSE06 single point with band energies (6 atoms, 72 k-points, bands at 2 k-points): 20 s on 16 vCPUs (AMD EPYC).", "Our DFT code, r²SCAN DFPT Γ-point phonons, permittivity and Born charges with their ground state (6 atoms, 144 k-points, further k-points of its own for the field's response): 19 s on 16 vCPUs (AMD EPYC).", "pydefect, finite-size charge corrections, 14 runs: 2 to 3 s each on 4 vCPUs, summing to 29 s.", "Its runs, timed or not, include those on the perfect crystal, and any on an element, but not those behind its hull of competing phases."]}}